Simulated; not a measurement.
{"formula": "KIn(TeO3)2", "space_group": "Pnma", "property": "relaxed structure and ground state", "method": {"name": "PBE", "program": "dft", "in_general": "The crystal is relaxed with density functional theory in a plane-wave PAW code, using PBE, a GGA functional, with spin. DFT starts from a learned potential's guess (PET-MAD or PET-OMat) where that lies near the starting structure, and from the starting structure too where the guess goes far. A few collinear magnetic orders are tried wherever a moment survives, and the relaxation keeps the starting symmetry unless such an order lowers it. All this is at 0 K, for perfectly ordered crystals, without zero-point energy, spin–orbit coupling, a Hubbard U or long-range dispersion forces."}, "structure": {"cell": {"a": 13.576, "b": 5.908, "c": 8.713}, "sites": [["K", "4c", 0.1207, 0.25, -0.0051], ["In", "4c", 0.4006, 0.25, 0.7968], ["Te", "4c", 0.1994, 0.25, 0.5133], ["Te", "4c", 0.4295, 0.25, 0.2076], ["O", "4c", 0.3353, 0.25, 0.5662], ["O", "4c", 0.4856, 0.25, 0.0093], ["O", "8d", 0.0006, 0.5076, 0.7973], ["O", "8d", 0.2084, 0.0032, 0.375]], "relaxed_in": "PBE", "starting_structure": "a measured one from the Crystallography Open Database", "before_relaxation": {"space_group": "Pnma", "cell": {"a": 13.304, "b": 5.834, "c": 8.251}, "sites": [["K", "4c", 0.1306, 0.25, 0.005], ["In", "4c", 0.4074, 0.25, 0.7878], ["Te", "4c", 0.1974, 0.25, 0.5109], ["Te", "4c", 0.4248, 0.25, 0.214], ["O", "4c", 0.3361, 0.25, 0.5518], ["O", "4c", 0.4877, 0.25, 0.0118], ["O", "8d", 0.006, 0.5072, 0.8063], ["O", "8d", 0.2014, 0.0056, 0.3662]]}}, "values": {"volume_Å3_per_atom": 17.47, "density_g_per_cm3": 4.8, "formation_energy_eV_per_atom": -1.322, "band_gap_eV": 2.93, "least_direct_gap_eV": 2.93, "magnetic_order": "none"}, "measured": ["Measured at 298 K: a = 13.304 Å, b = 5.834 Å and c = 8.251 Å (Bae et al., Inorganic Chemistry, 2014; COD 4341255). The relaxed volume is 9.1% larger. In the measured cell, the relaxed fractional coordinates put every atom within 0.16 Å of its measured place."], "notes_on_the_results": {"notes": ["Relaxed KIn(TeO₃)₂: space group Pnma, 40 atoms in the primitive cell, 17.47 Å³ per atom, 4.80 g/cm³", "Neighbours: K has 8 O at 2.82 to 3.08 Å. In has 6 O (1 at 2.18, 3 at 2.20 and 2 at 2.21 Å) [InO₆ octahedron, angles 85 to 95°]. Te1 and Te2 have 3 O at 1.89 to 1.90 Å [TeO₃ trigonal pyramid]. O1 and O3 have 1 Te at 1.89 to 1.90 Å, 1 In at 2.20 Å (Te–O–In 128 to 133°) and 2 K at 2.82 to 3.08 Å. O2 has 1 Te at 1.89 Å and 1 In at 2.18 Å (Te–O–In 124°). O4 has 1 Te at 1.90 Å, 1 In at 2.21 Å (Te–O–In 132°) and 1 K at 2.95 Å. The shortest K–In distance is 3.92 Å.", "Formation energy: −1.322 eV per atom, from bcc K (space group Im-3m), tetragonal In (space group I4/mmm), trigonal Te (space group P3_121) and O₂ molecules.", "Magnetism: no moments survive from a start with parallel spins.", "Band gap (PBE): 2.93 eV, direct, at Γ."]}, "run_times": {"this_calculation": ["The learned potential PET-MAD, first guess at the structure, which DFT may not use (40 atoms): 16 s on 4 vCPUs (AMD EPYC).", "PBE single point (40 atoms, 18 k-points, spin-polarised): 47 s on 4 vCPUs (AMD EPYC).", "PBE single point (40 atoms, 60 k-points): 10 s on 16 vCPUs (AMD EPYC).", "PBE relaxation (40 atoms, 18 k-points, 8 steps): 12 s on 16 vCPUs (AMD EPYC).", "PBE single point with band energies (40 atoms, 12 k-points, bands at 80 k-points): 28 s on 16 vCPUs (AMD EPYC).", "PBE single point with band energies (40 atoms, 12 k-points, bands at 7 k-points): 27 s on 4 vCPUs (AMD EPYC).", "Together these used 19 vCPU-minutes."]}}